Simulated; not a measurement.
{"formula": "Nb2MoSn", "space_group": "P4_2/mmc", "property": "relaxed structure and formation energy", "method": {"name": "r²SCAN", "program": "dft", "known_error": "On alloys and other crystals with few anions or none in our tests, it missed measured formation enthalpies by 0.05 eV per atom and volumes by 1.5% on average. Its competing phases and elements may have used one too. Put on one zero, their energies agreed within 0.13 meV per atom in nine of ten, but about one magnetic run in fifty ended in another state."}, "notes": ["A learned potential took the relaxation's first steps, and DFT finished it. No distortion of lower symmetry was looked for, except any that an order of spins or orbitals brings, so the crystal may be unstable against one.", "The values with spin–orbit coupling rest on a further run, with no atom moved. All the others leave it out.", "The hull is built from a list of measured and predicted phases of these elements, in the same method. Most of those were relaxed by a learned potential and then loosely by DFT, which in a few left the potential's cell as it was.", "In our tests the cohesive energies of 22 transition metals missed by 0.4 eV per atom on average, and a compound carries its elements' errors in proportion.", "The states at the Fermi level are averaged over about 0.1 eV.", "The formation energy is relative to bcc Nb, bcc Mo and grey Sn.", "Our list of phases has no other structure of this formula, so none was compared.", "r²SCAN puts grey tin, the reference for Sn, about 0.1 eV per atom too far below white tin, the metal (against the real difference in Mehl et al., arXiv:2010.07168). So a metal's formation energy can be about 0.1 eV too high for each Sn atom, as our fit to measured intermetallics also finds, with a wide scatter. That changes its energy above the hull only where elemental Sn is a competing phase."], "structure": {"cell": {"a": 5.218, "c": 5.24}, "sites": [["Nb", "4j", 0.2504, 0, 0], ["Mo", "2f", 0.5, 0.5, 0.25], ["Sn", "2c", 0, 0.5, 0]], "relaxed_in": "r²SCAN", "before_relaxation": {"source": "a guess, made by putting other elements into another crystal's structure, and relaxing or resizing it with learned potentials", "space_group": "P4_2/mmc", "cell": {"a": 5.24, "c": 5.208}, "sites": [["Nb", "4j", 0.2497, 0, 0], ["Mo", "2f", 0.5, 0.5, 0.25], ["Sn", "2c", 0, 0.5, 0]]}}, "values": {"formation_energy_eV_per_atom": -0.186, "energy_above_hull_meV_per_atom": 0, "cohesive_energy_eV_per_atom": 5.63, "band_gap_eV": 0.0, "states_at_fermi_level_per_eV_per_atom": 0.46, "unenhanced_sommerfeld_coefficient_mJ_per_K2_per_mol_of_atoms": 1.09, "density_g_per_cm3": 9.32, "volume_Å3_per_atom": 17.83, "magnetic_order": "none", "formation_energy_with_spin_orbit_eV_per_atom": -0.187, "band_gap_with_spin_orbit_eV": 0.0, "states_at_fermi_level_with_spin_orbit_per_eV_per_atom": 0.46, "dimensions_of_bonding": 3, "is_polar": false, "nearest_neighbours_Å": {"Nb–Nb": 2.6, "Mo–Mo": 2.62, "Nb–Sn": 2.92}, "neighbours": {"Nb": "6 Nb (1 at 2.60, 1 at 2.61 and 4 at 3.21 Å), 4 Sn (2 at 2.92 and 2 at 2.93 Å) and 4 Mo at 3.20 Å", "Mo": "2 Mo at 2.62 Å (180° apart), 4 Sn at 2.92 Å and 8 Nb at 3.20 Å", "Sn": "8 Nb (4 at 2.92 and 4 at 2.93 Å) and 4 Mo at 2.92 Å [icosahedron]"}, "lowest_mixture_of_other_formulas": [{"formula": "Nb5MoSn2", "space_group": "P-4m2", "share_of_atoms": 0.704, "formation_energy_eV_per_atom": -0.211, "structure_is_by_analogy": true}, {"formula": "NbMo7", "space_group": "P4/mmm", "share_of_atoms": 0.185, "formation_energy_eV_per_atom": -0.048, "structure_is_from": "OQMD"}, {"formula": "NbSn2", "space_group": "Fddd", "share_of_atoms": 0.111, "formation_energy_eV_per_atom": -0.114, "structure_is_from": "the Materials Project"}], "energy_above_that_mixture_meV_per_atom": -17}, "notes_on_the_results": {"notes": ["The relaxed crystal is itself among the listed phases, one built by analogy with a form of TaNb₂Sn.", "No lower state came from starting with parallel spins."]}, "run_times": {"relaxation_and_ground_state": ["The learned potential PET-MAD, first guess at the structure, which DFT may not use (8 atoms): 10 s on 4 vCPUs (Intel Xeon).", "r²SCAN single point, 5 runs (8 atoms): from 8 s (250 k-points, light settings) to 18 s (250 k-points, spin-polarised, light settings) on 4 vCPUs (AMD EPYC), summing to 64 s.", "r²SCAN relaxation (8 atoms, 250 k-points, 5 steps): 15 s on 4 vCPUs (AMD EPYC).", "r²SCAN single point with band energies (8 atoms, 320 k-points, bands at 168 k-points): 20 s on 4 vCPUs (AMD EPYC).", "r²SCAN single point with density of states (8 atoms, 128 k-points, 1,024-point k-mesh for the density of states): 19 s on 4 vCPUs (AMD EPYC).", "r²SCAN+SOC single point with density of states (8 atoms, 128 k-points, 1,024-point k-mesh for the density of states): 15 s on 16 vCPUs (AMD EPYC).", "Together these used 13 vCPU-minutes."]}}